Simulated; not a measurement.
{"formula": "Li4Ta3NbO12", "space_group": "R3", "property": "point defect", "of": {"defect": "Nb vacancy"}, "method": {"name": "r²SCAN supercell at one k-point, searched from several starting structures in PBEsol, relaxed in VASP, given its energies by single points in our DFT code, corrected for its size, and set against HSE06's band edges", "program": "VASP 6.6.1 for the supercells' structures, with our DFT code for their energies, our DFT code for the band edges and the permittivity, our DFT code for the search for higher spins, and pydefect 0.10.1 for the correction", "known_error": "This sort of defect wasn't checked systematically, but donors' levels deeper than 0.1 eV were 0.4 eV from measured ones on average, and anion vacancies' 0.6 eV; formation energies were 0.5 eV off for Schottky and Frenkel pairs, nearly all in halides, and a like calculation of neutral oxygen vacancies was 0.8 eV off. All those tests but the oxygen vacancies' had VASP's energies for the supercells, and not our DFT code's. For those energies the cells weren't relaxed again in our DFT code, which would usually change the energies only slightly."}, "notes": ["Charges from +3 to −5 were calculated, in a supercell of 80 atoms whose images lie 10.3 Å apart. There, at one mean-value k-point, away from Γ, VASP relaxed 75 defect structures with PBEsol, and then, with r²SCAN, the best at each charge that the defect held. A relaxation stops, often at its first step in the second functional, once it is predicted to gain under 4 meV more in the first or 8 meV in the second, and that gain is counted. One that runs out of steps may have up to 50 meV left. The size correction (after Kumagai and Oba) uses a static permittivity of 32 to 41 by axis.", "The remaining notes are on the crystal's structure and ground state.", "In a wide-gap oxide of Ti, V, Nb, Ta, Mo or W, the gap in r²SCAN is typically 0 to 15% below the measured edge of absorption, by our tests."], "caution": "Some of these results are doubtful; see the notes after them.", "values": {"host_band_gap_eV": 5.18, "stable_charges": null, "transition_levels": [{"charges": "+3/+2", "above_valence_band_eV": null, "below_conduction_band_eV": null}, {"charges": "+2/+1", "above_valence_band_eV": null, "below_conduction_band_eV": null}, {"charges": "+1/0", "above_valence_band_eV": null, "below_conduction_band_eV": null}, {"charges": "0/-5", "above_valence_band_eV": 2.19, "below_conduction_band_eV": 2.99}], "formation_energy_with_fermi_level_at_valence_band_top_eV": {"+3": null, "+2": null, "+1": null, "0": 6.92, "-1": 9.36, "-2": 12.09, "-4": null, "-5": null}, "formation_energy_with_fermi_level_in_mid_gap_eV": null, "growth_for_these_energies": {"favours_the_defect": "most", "chemical_potentials_from_elements_at_0_K_eV": {"Nb": -7.71}, "in_equilibrium_with": ["O₂ gas at 1000 K and 1 bar", "solid LiNbO₃ from the Materials Project", "solid Li₃NbO₄ from the Materials Project"]}, "opposite_growth": {"chemical_potentials_from_elements_at_0_K_eV": {"Nb": -1.31}, "in_equilibrium_with": ["solid LiNbO₃ from the Materials Project", "solid LiNb₃O₈ from the Materials Project", "solid LiNbO₂ from the Materials Project"], "adds_to_formation_energy_eV": 6.4}, "unpaired_electrons": {"+3": null, "+2": null, "+1": 0, "0": null, "-5": 0}}, "structure": {"cell": {"a": 5.136, "c": 27.638}, "sites": [["Li", "3a", 0, 0, 0], ["Li", "3a", 0, 0, 0.2489], ["Li", "3a", 0, 0, 0.4987], ["Li", "3a", 0, 0, 0.7482], ["Ta", "3a", 0, 0, 0.1405], ["Ta", "3a", 0, 0, 0.3905], ["Ta", "3a", 0, 0, 0.8904], ["Nb", "3a", 0, 0, 0.6402], ["O", "9b", 0.0459, 0.7025, 0.3567], ["O", "9b", 0.0469, 0.3439, 0.1067], ["O", "9b", 0.0469, 0.3436, 0.6066], ["O", "9b", 0.0471, 0.703, 0.8567]], "relaxed_in": "r²SCAN", "starting_structure": "an ordered model of a disordered alloy, made by putting other elements into a structure from the Materials Project or the Crystallography Open Database and relaxing it with the learned potential PET-OMat"}, "ground_state": {"method": "r²SCAN", "program": "our DFT code", "energy_above_hull_meV_per_atom": 1, "magnetic_order": "none"}, "notes_on_the_results": {"notes": ["Aligned by the mean electrostatic potential, HSE06's valence-band top lies 0.73 eV below r²SCAN's, and its conduction-band bottom 0.34 eV above r²SCAN's, whose gap is 4.12 eV with the supercell's settings. These values leave out spin–orbit coupling, which narrows the ground state's gap by 0.08 eV. Unless it is said below, a deep level stays put while those edges move, so its depth changes by that edge's shift.", "The formation energies and levels are from single points in our DFT code with r²SCAN, at the same k-point, on the structures that VASP relaxed: the perfect cell's and the defect's at charges of +3, +2, +1, 0, −1, −2, −3, −4 and −5. The elements' energies are our DFT code's too, as the chemical potentials are. The structures, the spins, the orbitals that decide which states count and the relaxation that follows a capture are VASP's. So are r²SCAN's own gap and band edges above.", "The level (0/−5) takes more than one electron at once, but a charge between may be stable, so a negative U isn't shown.", "At a charge of −5, one Li atom nearby moves 2.9 Å, into the empty site, and then has 5 O at 1.91 to 2.14 Å. At a charge of 0, with one unpaired electron and 94% of the atoms' spin on three O, one O atom nearby moves 1.8 Å, into the empty site, and then has 2 O at 1.34 to 1.37 Å. At a charge of +2, with one unpaired electron and 89% of the atoms' spin on four O, one O atom nearby moves 2.1 Å, into the empty site, and then has 2 O at 1.31 to 1.53 Å, while one other O atom moves 1.4 Å, and 4 atoms have between them formed 3 O–O bonds of 1.31 to 1.53 Å. At a charge of +3, with two unpaired electrons and 83% of the atoms' spin on two O, one O atom nearby moves 2.7 Å, into the empty site, and then has 2 O at 1.43 Å, while one other O atom moves 1.7 Å, and 5 atoms have between them formed 3 O–O bonds of 1.24 to 1.43 Å.", "These energies put the crystal 1 meV per atom above its competing phases of other formulas, which is within the functional's error, so it is taken as level with them, which narrows the chemical potentials' range or fixes them.", "Where a closed shell's last filled and first empty orbitals lay close in energy and were at least partly localised, our DFT code relaxed it in r²SCAN both without spin and as a triplet. For the charge of +3, where they lay 0.73 eV apart, the triplet was then relaxed in VASP too, and there it lies 0.42 eV lower than the closed shell, and so takes its place. No state with opposed spins and no net moment was sought.", "At a charge of −3 or above, the vacancy's holes can bond the anions around it in many ways. So further starting structures brought those anions together, or moved one towards the empty site. The most promising new structures, if any, were also relaxed in r²SCAN, and count where it finds them clearly lower. A still lower one isn't ruled out. At a charge of −5 the correction for the cell's size is 2.3 eV. It takes the charge as a point, and hasn't been tested here at so high a charge, so what rests on that state is less sure than usual.", "Where this defect's charge is +3, +2, +1, −4 or −5, an atom has left its site, or a carrier lies some way off, so the defect has no clear centre. The size correction's point charge is then put at whichever of several places, among the defect's parts, makes the correction largest. One point charge describes so extended a defect only roughly, so those energies and their levels are less sure.", "The closed shell at a charge of +1 came out unstable beside a stable open one, from whose structure it wasn't started. So a lower form or spin of it may have been missed, and its energy and levels aren't settled. With the Fermi level at the valence-band top, Ta on Nb's site and a distant vacancy of Ta together cost 3.4 eV less by VASP, so there this vacancy may turn into such a pair. With the Fermi level at the conduction-band bottom, Li on Nb's site and a distant vacancy of Li together cost 1.1 eV less by VASP, so there this vacancy may turn into such a pair.", "These numbers aren't settled, and are only for information. With the Fermi level at the valence-band top, the formation energy came out at 5.75 eV at a charge of +1. Counted from the valence-band top, the runs put the level (+2/0) at 1.37 eV.", "With the Fermi level at the valence-band top, the formation energy is 14.86 eV at a charge of −3. By these runs that charge is never stable.", "O₂ is taken as no richer than at 1000 K and 1 bar, and all else is at 0 K. With the Fermi level near enough to the conduction-band bottom its energy is below zero, so it would form until it had pushed the Fermi level back.", "The size correction reaches 2.3 eV, so the energy at a charge of −4 and −5 is less sure. Its structure at a charge of +1 isn't described here, and may differ by bonds that are broken or made. Each charge's spin was chosen at a k-point that splits degenerate levels, and in PBEsol unless another came close there or a triplet was run as above, so a higher one may be the true one. At a charge of −5 it has in effect become Li on Nb's site beside a vacancy of Li. No barrier to that change was calculated, so a plain vacancy may persist, with other levels. Only the nearest neighbours are listed, so longer bonds may be left out. In such a compound of Nb and Ta, HSE06's gap may be too wide as well as too narrow, and the levels' depths err with it. The edges' error also passes into the formation energies of charged states, and of those with a shallow or localised carrier.", "Separate calculations, on this crystal or similar ones, suggest that, at a charge of +3, +2, 0, −1, −2 or −3, the vacancy may have a lower structure than this search found. So the values that this is estimated to change most aren't given, and others may be off by some tenths of an eV. The other values and notes are for the structures that were found, which may persist behind a barrier that wasn't calculated.", "At one or more charges, the potentials at the distant atoms, on which the correction for the supercell's size is aligned, disagree among themselves. So that correction is unusually uncertain there, and the values that it's likeliest to spoil aren't given."]}, "run_times": {"this_property": ["Our DFT code, r²SCAN single point, 11 runs: from 9 s (20 atoms, 49 k-points) to 2.3 min (79 atoms, 1 k-point, spin-polarised, charged cell) on 4 vCPUs, summing to 12 min.", "Our DFT code, HSE06 single point with band energies (20 atoms, 32 k-points, bands at 4 k-points): 54 s on 16 vCPUs (AMD EPYC).", "Our DFT code, r²SCAN single point with band energies (20 atoms, 108 k-points, bands at 4 k-points): 15 s on 4 vCPUs (AMD EPYC).", "Our DFT code, r²SCAN DFPT Γ-point phonons, permittivity and Born charges with their ground state (20 atoms, 49 k-points, further k-points of its own for the field's response): 32 s on 16 vCPUs (AMD EPYC).", "pydefect, finite-size charge corrections, 91 runs: 2 to 4 s each on 4 vCPUs, summing to 3.4 min.", "Our DFT code, r²SCAN relaxation of a supercell's atoms, to compare its spins, 2 runs (79 atoms, 1 k-point): 2.5 min (4 steps) and 8.0 min (spin-polarised, 8 steps) on 4 vCPUs (Intel Xeon).", "Its runs, timed or not, include those on the perfect crystal, and any on an element, but not those behind its hull of competing phases."]}}